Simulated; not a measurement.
{"formula": "Y3CuGeS7", "space_group": "P6_3", "property": "point defect", "of": {"defect": "Y on Ge's site"}, "method": {"name": "HSE06 supercell at one k-point, with the atoms held where r²SCAN left them after a search in PBEsol, and corrected for its size", "program": "VASP 6.6.1, with our DFT code for the band gap and the permittivities, and pydefect 0.10.1 for the correction", "known_error": "This sort of defect wasn't checked systematically, but donors' levels deeper than 0.1 eV were 0.3 eV from measured ones on average, and anion vacancies' 0.5 eV; it binds localised holes less deeply than our study in r²SCAN, by up to 2 eV in the widest gaps."}, "notes": ["Charges from +3 to −1 were calculated, in a supercell of 48 atoms whose images lie 9.8 Å apart. There, at one mean-value k-point, away from Γ, VASP relaxed 15 defect structures with PBEsol, and then, with r²SCAN, the best at each charge that the defect held. A relaxation stops, often at its first step in the second functional, once it is predicted to gain under 4 meV more in the first or 8 meV in the second, and that gain is counted. One that runs out of steps may have up to 50 meV left. The size correction (after Kumagai and Oba) uses a static permittivity of 14.6 to 16.4 by axis.", "Only the nearest neighbours are listed, so longer bonds may be left out.", "The remaining notes are on the crystal's structure and ground state.", "r²SCAN puts Cu's and Ag's filled d levels too high, so such a compound's gap is typically 0.6 to 1.1 eV too narrow, and can close."], "caution": "Some of these results are doubtful; see the notes after them.", "values": {"host_band_gap_eV": 2.86, "stable_charges": [0, -1], "further_charges_may_be_stable": true, "transition_levels": [{"charges": "0/-1", "above_valence_band_eV": null, "below_conduction_band_eV": null}]}, "structure": {"cell": {"a": 9.844, "c": 5.855}, "sites": [["Y", "6c", 0.1359, 0.3582, 0], ["Cu", "2a", 0, 0, 0.0673], ["Ge", "2b", "1/3", "2/3", 0.4185], ["S", "2b", "1/3", "2/3", 0.7929], ["S", "6c", 0.0987, 0.577, 0.2593], ["S", "6c", 0.1013, 0.2581, 0.5462]], "relaxed_in": "r²SCAN", "starting_structure": "a calculated one from the Materials Project"}, "ground_state": {"method": "r²SCAN", "program": "our DFT code", "energy_above_hull_meV_per_atom": 0, "magnetic_order": "none"}, "notes_on_the_results": {"notes": ["VASP then ran HSE06 on two of the defect's structures and on the perfect cell, with the atoms held. Those are the states that were stable in r²SCAN or might become so, and the hybrid hasn't tested any other charge. The valence-band top is the perfect cell's highest level, moved by r²SCAN's step from its k-point to the true top, and the gap of 2.9 eV is HSE06's by our DFT code.", "As the Fermi level rises through the gap, the defect's charge goes from 0 to −1. (0/−1) isn't settled: at a charge of 0, the study in r²SCAN, with self-interaction taken out, traps its hole, and the hybrid binds it less than that study does, and by under 0.6 eV if at all, on a structure from that study. It isn't known whether the defect can turn positive.", "Counting from the valence-band top, the study from r²SCAN's energies, in the same gap, has (0/−1) at 0.40 eV. That study's energy at a charge of 0 isn't plain r²SCAN's, whose self-interaction tends to spread a carrier. The trapped hole's energy is taken from its orbital, as calculated in the same structure without that carrier.", "At a charge of −1, it has 4 S at 2.49 to 2.56 Å, where Ge had 4 S at 2.19 to 2.22 Å.", "With self-interaction taken out, the study in r²SCAN traps a hole 0.40 eV from the valence-band top, at a charge of 0. Methods can differ by half an eV or more on such a carrier, even on one structure.", "These further numbers aren't settled. A state at a charge of 0 isn't counted, since a carrier is bound less than in r²SCAN with its self-interaction taken out. If it is counted, then by HSE06's own states, at 0 and −1, (0/−1) lies 0.30 eV above the valence-band top. The energy of so spread a hole depends on the cell. At its one k-point, the perfect crystal's highest filled level lies 0.16 eV below the valence-band top, and the hole gains up to 0.13 eV by exchange with itself.", "No starting structure put a second hole into the first one's distortion, so a state with two may lie lower than any here, which would deepen its level or add one.", "HSE06 often makes so wide a gap too narrow, by a few tenths of an eV or, in the widest, by over 2 eV, so levels may lie further from one edge or both than is given, and one just inside the true gap may be missed."]}, "run_times": {"this_property": ["Our DFT code, r²SCAN single point (24 atoms, 36 k-points): 18 s on 4 vCPUs (AMD EPYC).", "Our DFT code, HSE06 single point with band energies (24 atoms, 36 k-points, bands at 3 k-points): 3.8 min on 16 vCPUs (AMD EPYC).", "Our DFT code, r²SCAN single point with band energies (24 atoms, 45 k-points, bands at 4 k-points): 28 s on 4 vCPUs (AMD EPYC).", "Our DFT code, r²SCAN DFPT Γ-point phonons, permittivity and Born charges with their ground state (24 atoms, 45 k-points, further k-points of its own for the field's response): 2.0 min on 16 vCPUs (AMD EPYC).", "pydefect, finite-size charge corrections, 21 runs: 2 to 3 s each on 4 vCPUs, summing to 48 s.", "Its runs, timed or not, include those on the perfect crystal, and the semilocal search for the defect's structures."]}}